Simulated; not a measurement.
{"formula": "Ba3Ga2Sn2", "space_group": "Immm", "property": "electric field gradients and quadrupole couplings", "method": {"name": "r²SCAN", "program": "dft", "known_error": "In our tests on 74 crystals, 83 quadrupole couplings of various elements lay typically 10% from the measured ones, and within 25% four times in five, though small ones can be far off."}, "notes": ["The gradients are for atoms at rest. Vzz is the tensor's principal value of largest size. A coupling is the size of eQVzz/h, for the isotope's tabulated quadrupole moment Q (Stone, IAEA, INDC(NDS)-0833, 2021). A site's number counts its element's sites in the structure's order.", "Spin–orbit coupling is left out, which can move the gradients at and beside Sn. In our tests it moved some heavy elements' by next to nothing, and Bi's in Bi₂Se₃ by over half."], "caution": "Some of these results are doubtful; see the notes after them.", "values": {"sites": {"Ba1": {"Vzz_1e21_V_per_m2": 3.11, "asymmetry": 0.0, "isotope": "137Ba", "quadrupole_coupling_size_MHz": 17.7, "highest_NQR_line_MHz": 8.87}, "Ba2": {"Vzz_1e21_V_per_m2": 2.45, "asymmetry": 0.59, "isotope": "137Ba", "quadrupole_coupling_size_MHz": 14.0, "highest_NQR_line_MHz": 7.38}, "Ga": {"Vzz_1e21_V_per_m2": -3.59, "asymmetry": 0.02, "Vzz_axis": "along c (towards a neighbouring Ga)", "isotope": "69Ga", "quadrupole_coupling_size_MHz": 14.9, "highest_NQR_line_MHz": 7.43}, "Sn": {"Vzz_1e21_V_per_m2": -11.0, "asymmetry": 0.86}}}, "structure": {"cell": {"a": 4.589, "b": 5.233, "c": 20.466}, "sites": [["Ba", "2a", 0, 0, 0], ["Ba", "4j", 0.5, 0, 0.1804], ["Ga", "4i", 0, 0, 0.4404], ["Sn", "4j", 0.5, 0, 0.3654]], "relaxed_in": "r²SCAN", "starting_structure": "a calculated one, made by putting other elements into a structure from the Materials Project or the Crystallography Open Database and relaxing it with the learned potential PET-OMat"}, "ground_state": {"method": "r²SCAN", "program": "dft", "energy_above_hull_meV_per_atom": 0, "magnetic_order": "none"}, "notes_on_the_results": {"notes": ["By Löwdin's projections, Ga's p orbital along the axis of Vzz holds 0.76 electrons, and the two across it 0.74 each on average. These counts move charge from anions to cations, so they compare only between sites with like neighbours, and to about 0.03 electron. In our tests an imbalance of under 0.2 electron followed the gradient poorly.", "At Ba1, Ba2 and Sn, a coarser mesh of k-points may change the gradient by up to a quarter, or by 0.04 × 10²¹ V/m² where it is small.", "Where the asymmetry is near 1, Vzz's sign and axis say little."]}, "run_times": {"this_property": ["r²SCAN single point with electric field gradients, 2 runs (7 atoms): 11 s (784 k-points) and 20 s (1,600 k-points) on 16 vCPUs (AMD EPYC).", "r²SCAN single point (7 atoms, 392 k-points): 26 s on 4 vCPUs (AMD EPYC).", "Together these used 10 vCPU-minutes."]}}